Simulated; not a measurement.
{"formula": "LuMnO3", "space_group": "Pnma", "property": "band gap and magnetic moments under pressure", "method": {"name": "r²SCAN+U (U = 1.7 eV on Mn), from cells of slightly less and more volume with the shape and atoms relaxed, at 0 K", "program": "dft", "known_error": "In our tests of r²SCAN on nine mostly stiff crystals without moments, the gap's dE/d ln V was on average 1.0 eV from the measured one and its dE/dP 7 meV per GPa, though a soft crystal's error per GPa can be many times that, and those tests say nothing of a magnet's slopes."}, "notes": ["The remaining notes are on the crystal's structure and ground state.", "A real form can lie above another if it is made at high pressure or temperature. DFT can also misrank two forms, as r²SCAN puts rutile above anatase, and hcp Co above bcc.", "In our tests on oxides, the gap in r²SCAN with a U missed measured ones by 0.5 eV on average, and was about as often too wide as too narrow.", "r²SCAN+U can choose the wrong magnetic order, or give one to a crystal that really has none."], "structure": {"cell": {"a": 5.775, "b": 7.327, "c": 5.205}, "sites": [["Lu", "4c", 0.0849, 0.25, 0.4808], ["Mn", "4a", 0, 0, 0], ["O", "4c", 0.4536, 0.25, 0.6252], ["O", "8d", 0.1707, 0.5586, 0.6974]], "relaxed_in": "r²SCAN+U (U = 1.7 eV on Mn)", "starting_structure": "a calculated one from the Materials Project"}, "values": {"gap_slope_with_pressure_meV_per_GPa": -19.7, "gap_slope_with_log_volume_eV": 3.58, "least_direct_gap_slope_with_log_volume_eV": 3.56, "log_moment_slope_with_log_volume": 0.16, "hydrostatic_bulk_modulus_GPa": 181}, "ground_state": {"method": "r²SCAN+U", "program": "dft", "energy_above_hull_meV_per_atom": 34, "band_gap_eV": 0.54, "magnetic_order": "ferromagnetic"}, "notes_on_the_results": {"notes": ["With 2% less and more volume (steps of 0.02 in ln V), and the shape and atoms relaxed, in the same magnetic order, the pressure changes by +3.81 and −3.45 GPa, which is a bulk modulus of 181 GPa. Each 1% of volume changes a by 0.37%, b by 0.25% and c by 0.38%.", "The r²SCAN+U gap changes by −72 meV when squeezed and by +71 meV when stretched, so dE/d ln V is 3.58 eV and dE/dP is −19.7 meV per GPa.", "The least direct gap changes by −71 meV when squeezed and by +71 meV when stretched, so its dE/d ln V is 3.56 eV and its dE/dP is −19.6 meV per GPa.", "The integral of the spin density's size, which is 0.84 μB per atom, changes by −0.32% when squeezed and by +0.33% when stretched, so d ln m/d ln V is 0.16. The net moment doesn't change.", "The remaining notes are on the crystal's structure and ground state.", "The crystal lies 34 meV per atom above another structure of this formula, a measured one (COD 2200582) in space group P6_3cm.", "The gap depends on the magnetic order: on the k-points of the final runs in r²SCAN+U, an order with opposed spins at +4.3 meV per Mn has a gap about 0.8 eV wider than the given order's."]}, "run_times": {"this_property": ["r²SCAN+U relaxation in a fixed cell, 8 runs (20 atoms, 180 k-points, spin-polarised): from 27 s (2 steps) to 59 s (5 steps) on 16 vCPUs (AMD EPYC), summing to 4.7 min.", "r²SCAN+U single point with band energies, 3 runs (20 atoms, 180 k-points, spin-polarised): from 17 s (bands at 46 k-points) to 28 s (bands at 58 k-points) on 16 vCPUs (AMD EPYC), summing to 73 s.", "Together these used 95 vCPU-minutes."]}}